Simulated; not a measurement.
{"formula": "Ca2SiB2O7", "space_group": "P-42_1m", "property": "elastic stiffness", "method": {"name": "r²SCAN, from the stresses under strains of about 1% with the atoms relaxed, at 0 K", "program": "dft", "known_error": "In our tests of r²SCAN on semiconductors and insulators without moments, the bulk modulus was typically 6% from the measured one (167 crystals), and the shear modulus 4%, mostly too high (57)."}, "notes": ["The constants are the independent ones, in Voigt's notation, with x along a and y in the plane of a and b.", "The first three moduli are a polycrystal's, as Hill's means of Reuss's and Voigt's bounds, and they give the sound speeds and the Debye temperature. The hydrostatic bulk modulus is a single crystal's, in the limit of zero pressure. The minimum conductivity is Cahill's estimate of what vibrations alone would carry in the same solid fully disordered, at high temperature, and isn't the crystal's.", "An elastically stable crystal can still have unstable vibrations.", "The remaining notes are on the crystal's structure and ground state.", "The gap in r²SCAN is typically 20 to 30% too narrow, by our tests."], "structure": {"cell": {"a": 7.103, "c": 4.806}, "sites": [["Ca", "4e", 0.1604, 0.6604, 0.4895], ["Si", "2a", 0, 0, 0], ["B", "4e", 0.3671, 0.8671, 0.0381], ["O", "2c", 0, 0.5, 0.8413], ["O", "4e", 0.3559, 0.8559, 0.7513], ["O", "8f", 0.0788, 0.1763, 0.813]], "relaxed_in": "r²SCAN", "starting_structure": "a measured one from the Crystallography Open Database"}, "values": {"bulk_modulus_GPa": 155, "shear_modulus_GPa": 94.3, "young_modulus_GPa": 235, "poisson_ratio": 0.25, "elastically_stable": true, "elastic_constants_GPa": {"C11": 314, "C12": 107, "C13": 78.3, "C33": 254, "C44": 79.0, "C66": 113}, "density_g_per_cm3": 3.31, "hydrostatic_bulk_modulus_GPa": 154, "bulk_modulus_bounds_GPa": [154, 157], "shear_modulus_bounds_GPa": [93.0, 95.5], "universal_anisotropy_index": 0.15, "bulk_over_shear_modulus": 1.65, "young_moduli_along_x_y_z_GPa": [267, 267, 225], "linear_compressibilities_along_x_y_z_per_TPa": [1.86, 1.86, 2.79], "longitudinal_sound_speed_km_per_s": 9.21, "transverse_sound_speed_km_per_s": 5.33, "mean_sound_speed_km_per_s": 5.92, "debye_temperature_K": 815, "minimum_lattice_thermal_conductivity_W_per_m_K": 2.4}, "ground_state": {"method": "r²SCAN", "program": "dft", "energy_above_hull_meV_per_atom": 0, "magnetic_order": "none"}, "run_times": {"this_property": ["r²SCAN relaxation in a fixed cell for the elastic constants, 4 runs (24 atoms, 72 k-points): from 13 s (6 steps) to 19 s (5 steps) on 16 vCPUs (AMD EPYC), summing to 66 s."]}}